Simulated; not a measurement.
{"formula": "Na2BaAs4", "space_group": "C2/c", "property": "refractive index and optical absorption", "method": {"name": "r²SCAN+rVV10 by independent particles, moved to HSE06's gap, without excitons, local fields, phonons or spin–orbit coupling", "program": "dft", "known_error": "In our tests on 54 crystals with direct gaps over 1.2 eV, it missed the refractive index measured below the gap by 3% on average, while Abbe numbers were about a quarter too high, and absorption near the edge was often only half the measured."}, "notes": ["Coordinates of k are in the reciprocal axes of the conventional cell."], "caution": "The crystal's structure or ground state is in some doubt; see the notes after the results.", "structure": {"cell": {"a": 19.18, "b": 5.71, "c": 6.959, "beta": 105.17}, "sites": [["Na", "8f", 0.1985, 0.0975, 0.1428], ["Ba", "4e", 0, 0.2358, 0.25], ["As", "8f", 0.1001, 0.296, 0.712], ["As", "8f", 0.1661, 0.4159, 0.4737]], "relaxed_in": "r²SCAN+rVV10", "starting_structure": "a calculated one from the Alexandria database"}, "values": {"refractive_index_at_long_wavelengths": 3.35, "electronic_permittivity": 11.2, "refractive_index_at_589_nm": 3.66, "refractive_index_at_589_nm_by_polarisation": {"along b": 3.03, "at 36° from a": 3.38, "at 21° from c": 4.43}, "birefringence_at_long_wavelengths": 0.947, "birefringence_at_589_nm": 1.407, "abbe_number": null, "onset_of_direct_absorption_at_1_per_μm_eV": 1.23, "onset_above_band_gap_eV": 0.64, "onset_of_direct_absorption_at_10_per_μm_eV": 1.3, "direct_absorption_at_589_nm_per_μm": 26, "efficiency_of_an_ideal_solar_cell_0.5_μm_thick_by_direct_absorption_percent": 11.1}, "ground_state": {"method": "r²SCAN+rVV10", "program": "dft", "energy_above_hull_meV_per_atom": 56, "magnetic_order": "none"}, "notes_on_the_results": {"notes": ["Every transition is moved up by 0.33 eV, which makes the least direct gap 1.23 eV, as in HSE06. The band gap in HSE06 is 0.59 eV, and without phonons nothing is absorbed between the two.", "The transition across r²SCAN+rVV10's least direct gap, at a point near k = (1, 0.2, 0), is weak: its Kane energy 2|p|²/m is 0.68 eV, as a mean over polarisations. The first transition at that point whose mean Kane energy is 1 eV or more lies 0.66 eV higher. But absorption is strong just above that gap, so the transition across the least direct gap doesn't describe the edge.", "Some polarisation reaches 1 per μm at 1.23 eV, and at 1.35 eV all of them do, a spread of 0.12 eV. The first polarisation lies nearly perpendicular to the ab plane and the last nearly perpendicular to the bc plane, 82° apart.", "Up to 8 eV, the mean ε₂, smoothed by 0.1 eV, has peaks of 10 at 3.2 eV and 9.2 at 4.9 eV.", "Light of 589 nm lies above the direct gap, so the index there is the real part of a complex one, which we haven't tested and which can change fast with the wavelength. The mean index doesn't rise from 656 nm to 486, where it is 3.61 and 3.30, so it has no Abbe number.", "Sunlight (AM1.5G) offers 62.7 mA/cm² above the band gap of 0.59 eV, of which a film 500 nm thick on a mirror, with no reflection at its front, absorbs 38.7 by direct transitions. With only the radiative loss of a perfect absorber with that gap, a film's efficiency would be 11.1%. With so indirect a gap a real film also absorbs with a phonon's help, as silicon does, and could be far more efficient.", "The onsets share the error of HSE06's gap. In our tests on 27 semiconductors to which it gave under 1 eV, HSE06 missed the measured gap by 0.2 eV on average.", "The remaining notes are on the crystal's structure and ground state.", "In r²SCAN+rVV10, a gap as narrow as this crystal's is often half the real one, or less."]}, "run_times": {"this_property": ["HSE06 single point with band energies (14 atoms, 48 k-points, bands at 5 k-points): 61 s on 16 vCPUs (Intel Xeon).", "r²SCAN+rVV10 single point with independent-particle optics (14 atoms, 100 k-points, 165 bands, k·p interpolation between the k-points): 48 s on 16 vCPUs (Intel Xeon).", "r²SCAN+rVV10 single point with independent-particle optics (14 atoms, 100 k-points, 1 k-point for the optics, 32 empty bands): 26 s on 16 vCPUs (Intel Xeon).", "Together these used 36 vCPU-minutes."]}}